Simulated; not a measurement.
{"material": "amorphous HfSiO₄", "defect": "Ti in place of Si", "method": "These results are calculated by density functional theory, in the hybrid HSE06 unless a key names another functional. The film is modelled by 6 periodic cells, with no surface, which were chosen from 8 for a low energy, a wide gap and few dangling bonds. First the learned potential PET-MAD-S 1.6 quenched them from the melt at about 70 K/ps, with springs to keep hot anions from pairing. r²SCAN then aged each by keeping whichever of over 100 local disturbances lowered it, and r²SCAN+rVV10 relaxed it to zero stress. Plain r²SCAN then relaxed its atoms once more. Each site is a random Si atom of a cell. The film only relaxes about the defect, and isn't melted or annealed with it, so an impurity that was there during growth may be bonded otherwise. Our plane-wave PAW DFT code relaxed each charge at fixed volume and spin, first in r²SCAN (500 eV) from distorted starts and from the neighbouring charges' structures, and then in HSE06 (450 eV) from the best of those, at Γ. Spin–orbit coupling and zero-point motion are left out. Charged cells have Kumagai and Oba's correction, and vertical levels that of Gake et al., both in our own code, with the film's dielectric constants from perturbation theory in r²SCAN, at Γ in one to three of its cells.", "known_error": "In our tests, mostly on vacancies, H and main-group guests in oxides and nitrides, a site's thermodynamic level in HSE06 moved by 0.05 eV in VASP at the same structures (root mean square), by 0.2 in a cell four times as large, and by 0.2 with 60% more starts, which moved a mean of six sites by 0.1. Most hardly moved, and a few by 1 eV or more. Those starts moved HSE06's vertical levels by 0.4 eV, and formation energies in both HSE06 and r²SCAN by 0.2, apart from two sites in Si₃N₄. Where we compared them, HSE06's gaps of such cells lay from about 1.5 eV under measured ones (SiO₂ and AlN) to about 1 over (Nb₂O₅), so whether a level near an edge is in a real film's gap isn't settled.", "check_against_measurements": "In HSE06, eleven vertical levels in amorphous oxides were 0.9 eV from measured absorption, photoemission and detrapping energies (root mean square), which misses our bar of 0.6, though an absorption also has the attraction that these leave out. The error in a change was 1.2 eV, against 2.1 for predicting none. HSE06's thermodynamic levels in two silicate glasses failed against redox potentials in melts: under 80% of pairs were in order, and changes were worse than predicting none. A melt compensates each charge and these cells don't, and the errors follow the defect's charge, by about 1 eV for each unit.", "definitions": "A level is the Fermi level at which two relaxed charges are equal in energy, whatever barrier lies between them. A vertical level keeps the atoms of its first charge, and has no attraction between electron and hole. Each method's edges are its own highest filled and lowest empty levels of the same cell with nothing added. They can be tail states, and they and the film's own traps can lie on the miscoordinated atoms that a fast quench leaves. U is the level at which a charge gains an electron less that at which it loses one. It is given only at sites where every carrier is on or beside the defect, and the spin on the Ti changes in both steps with no bond between anions made or broken, so its mean needn't be the difference of the mean levels. A carrier counts as spread if under about half of it lies in a sphere of 15 atoms' volume. So small a cell can't hold a shallow, hydrogen-like state. A state with no unpaired electron is spin-restricted. Each method has its own state of each charge, which is the lowest that it found, except that one with a spread carrier has to be 0.7 eV lower to count, and one with a carrier trapped elsewhere 0.5 eV. Charges that weren't tried can be lower, as the film itself can trap further carriers. A bond is any contact within 0.45 Å of the covalent radii's sum that no third atom bridges at over 80°. Formation energies have the Fermi level at the method's own valence edge, and exchange atoms with ω-Ti and Si. They leave out what the glass itself gained, where undoing the defect shows a gain. If the Ti held all the change, its formal valence would be the charge plus 4. An atom's spin or share is that in its Voronoi cell.", "charges_tried": ["+1", "0", "−1", "−2"], "site": "4 of 6", "place_angstrom": [0.53, 5.99, 4.7], "bonds_of_the_Si_that_was_there_in_r2scan": "O at 1.60, O at 1.60, O at 1.61, O at 1.62 Å", "the_host_cells_atoms_by_number_of_bonds_in_r2scan": {"Hf": {"5": 4, "6": 9, "7": 5}, "O": {"2": 37, "3": 33, "4": 2}, "Si": {"4": 18}}, "structure_before_relaxing_made_from_the_r2scan_host": {"lattice_angstrom": [[11.671, 0.136, -0.065], [0.136, 11.793, 0.113], [-0.066, 0.114, 11.023]], "positions_angstrom": {"Hf1": [11.41, 11.2, 8.56], "Hf2": [4.65, 9.94, 5.41], "Hf3": [6.62, 8.73, 2.95], "Hf4": [5.67, 0.86, 3.98], "Hf5": [9.27, 8.8, 1.05], "Hf6": [10.23, 3.2, 1.16], "Hf7": [3.83, 8.27, 1.97], "Hf8": [5.29, 6.45, 5.55], "Hf9": [5.61, 5.52, 9.22], "Hf10": [6.31, 8.98, 8.08], "Hf11": [10.28, 2.3, 8.36], "Hf12": [6.39, 11.01, 0.47], "Hf13": [8.24, 10.66, 5.15], "Hf14": [5.71, 2.35, 0.66], "Hf15": [7.97, 11.83, 8.65], "Hf16": [9.15, 7.39, 5.7], "Hf17": [7.79, 4.68, 6.71], "Hf18": [9.25, 2.15, 4.93], "O19": [7.54, 10.64, 6.95], "O20": [0.67, 1.09, 8.43], "O21": [11.48, 3.58, 7.49], "O22": [1.17, 6.86, 9.68], "O23": [1.81, 2.32, 6.34], "O24": [0.93, 4.69, 5.54], "O25": [10.71, 7.82, 8.32], "O26": [3.38, 10.98, 4.02], "O27": [9.76, 3.53, 10.1], "O28": [8.96, 8.13, 10.3], "O29": [9.8, 1.26, 1.34], "O30": [9.29, 5.88, 3.7], "O31": [0.27, 10.84, 6.74], "O32": [4.72, 10.29, 7.57], "O33": [9.98, 5.2, 1.3], "O34": [6.14, 0.87, 2.03], "O35": [3.28, 0.73, 7.89], "O36": [2.2, 9.01, 2.75], "O37": [5.1, 0.8, 10.74], "O38": [0.75, 9.47, 9.25], "O39": [7.55, 3.04, 0.27], "O40": [1.28, 7.79, 7.23], "O41": [2.63, 3.85, 2.88], "O42": [7.49, 4.55, 8.91], "O43": [5.82, 8.44, 6.19], "O44": [0.48, 3.04, 1.47], "O45": [7.77, 3.82, 4.8], "O46": [8.24, 8.19, 7.69], "O47": [6.71, 10.28, 9.63], "O48": [8.19, 11.91, 10.83], "O49": [2.85, 3.02, 0.34], "O50": [10.01, 11.86, 4.85], "O51": [3.21, 7.4, 0.32], "O52": [4.95, 3.49, 9.88], "O53": [6.02, 0.78, 8.04], "O54": [11.15, 2.63, 5.03], "O55": [9.58, 10.19, 8.83], "O56": [1.72, 5.28, 0.78], "O57": [2.62, 9.2, 5.48], "O58": [9.0, 2.96, 6.75], "O59": [11.02, 7.04, 5.2], "O60": [4.76, 8.36, 3.94], "O61": [8.16, 2.05, 8.95], "O62": [5.77, 5.23, 7.15], "O63": [3.35, 5.34, 9.81], "O64": [4.64, 2.51, 4.15], "O65": [10.49, 0.72, 9.95], "O66": [5.55, 7.44, 8.97], "O67": [5.17, 9.63, 1.46], "O68": [9.67, 0.57, 7.51], "O69": [6.45, 5.68, 0.0], "O70": [5.45, 6.95, 2.13], "O71": [7.2, 4.95, 2.42], "O72": [1.85, 6.92, 4.72], "O73": [10.32, 10.45, 0.78], "O74": [4.59, 5.15, 4.21], "O75": [0.56, 10.4, 4.23], "O76": [7.75, 9.99, 1.79], "O77": [9.26, 3.27, 3.03], "O78": [0.17, 5.55, 3.18], "O79": [9.28, 5.81, 6.89], "O80": [6.27, 10.54, 4.17], "O81": [7.31, 6.32, 5.37], "O82": [7.77, 7.42, 1.72], "O83": [2.49, 3.04, 8.75], "O84": [10.49, 7.73, 2.14], "O85": [10.0, 9.55, 5.61], "O86": [8.04, 8.71, 4.37], "O87": [7.51, 0.94, 4.7], "O88": [4.97, 3.69, 1.9], "O89": [4.8, 0.22, 5.76], "O90": [3.67, 6.99, 6.59], "Si91": [9.37, 8.56, 8.81], "Si92": [6.72, 6.18, 1.47], "Si93": [3.33, 3.66, 9.94], "Si94": [0.61, 7.98, 8.66], "Si95": [10.43, 6.18, 2.49], "Si96": [9.82, 11.92, 0.34], "Si97": [11.12, 10.73, 5.34], "Si98": [4.7, 0.16, 7.4], "Si99": [4.22, 3.85, 3.33], "Si100": [2.11, 9.98, 4.02], "Si101": [0.49, 3.26, 6.1], "Si102": [2.05, 1.76, 7.84], "Si103": [2.3, 6.34, 10.68], "Si104": [8.12, 3.38, 9.85], "Si105": [1.89, 3.8, 1.45], "Si106": [8.33, 4.56, 3.47], "Si107": [2.34, 7.66, 6.06], "Ti108": [0.53, 5.99, 4.7]}}, "gap_in_hse06_ev": 5.93, "gap_in_r2scan_ev": 4.77, "levels": [{"charges": "+1/0", "above_valence_edge_in_hse06_ev": 0.57, "below_conduction_edge_in_hse06_ev": 5.37, "above_valence_edge_in_r2scan_ev": -0.14, "notes_on_hse06": ["Here the spin changes on the atoms beside the Ti, and hardly on the Ti itself."]}, {"charges": "0/−1", "above_valence_edge_in_hse06_ev": 4.16, "below_conduction_edge_in_hse06_ev": 1.78, "above_valence_edge_in_r2scan_ev": 3.66}, {"charges": "−1/−2", "above_valence_edge_in_hse06_ev": 5.65, "below_conduction_edge_in_hse06_ev": 0.28, "above_valence_edge_in_r2scan_ev": 4.54}], "vertical_levels": [{"from_charge": "+1", "to_charge": "0", "above_valence_edge_in_hse06_ev": 2.39, "below_conduction_edge_in_hse06_ev": 3.54}, {"from_charge": "0", "to_charge": "−1", "above_valence_edge_in_hse06_ev": 5.43, "below_conduction_edge_in_hse06_ev": 0.5}, {"from_charge": "−1", "to_charge": "0", "above_valence_edge_in_hse06_ev": 2.87, "below_conduction_edge_in_hse06_ev": 3.06}, {"from_charge": "−2", "to_charge": "−1", "above_valence_edge_in_hse06_ev": 3.76, "below_conduction_edge_in_hse06_ev": 2.17}], "u_by_charge_in_hse06_ev": {"−1": 1.49}, "states_in_hse06": [{"charge": "+1", "unpaired_electrons": 1, "carriers": "on or beside the defect", "lowest_of_the_charges_tried_at_fermi_levels": "below 0.57 eV", "formation_energy_in_r2scan_ev": -0.76, "correction_included_in_hse06_ev": 0.31, "bonds_of_the_added_Ti": "O at 1.75, O at 1.80, O at 1.94, O at 2.13, O at 2.17, O at 2.50, O at 2.60 Å", "atoms_with_most_spin": [{"atom": "O72", "spin": 0.82, "from_the_added_atom_angstrom": 1.9, "bonds": "Ti at 1.94, Hf at 2.15 Å"}, {"atom": "O74", "spin": 0.15, "from_the_added_atom_angstrom": 2.6, "bonds": "Si at 1.63, Hf at 2.09, Ti at 2.60 Å"}], "other_minima": [{"uncorrected_energy_over_this_in_hse06_ev": -0.46, "unpaired_electrons": 1, "carriers": "some trapped elsewhere in the film"}, {"uncorrected_energy_over_this_in_hse06_ev": 0.18, "unpaired_electrons": 1}], "unpaired_electrons_tried_in_either_method": [1], "starts": {"HSE06": 4, "r²SCAN": 16}, "largest_force_ev_per_angstrom": 0.031, "relaxed_positions_of_atoms_that_moved_over_0.15_angstrom": {"Hf5": [9.39, 8.86, 1.29], "Hf6": [10.01, 3.25, 1.28], "Hf8": [5.03, 6.54, 5.35], "Hf10": [6.21, 8.87, 8.23], "Hf16": [9.95, 7.71, 4.92], "Hf17": [8.01, 4.99, 6.79], "Hf18": [9.23, 2.33, 4.87], "O19": [7.63, 10.5, 6.96], "O23": [1.83, 2.03, 6.37], "O24": [1.34, 4.4, 5.46], "O26": [3.54, 11.03, 4.02], "O28": [9.46, 8.21, 10.56], "O31": [0.32, 10.99, 6.74], "O33": [10.04, 5.33, 1.23], "O35": [3.3, 0.61, 8.05], "O36": [2.2, 9.25, 2.62], "O38": [0.63, 9.53, 9.41], "O40": [1.53, 8.06, 7.48], "O41": [2.44, 3.77, 2.82], "O43": [5.53, 8.25, 6.33], "O44": [0.3, 3.03, 1.41], "O45": [7.68, 4.19, 4.92], "O46": [8.02, 8.01, 8.34], "O47": [6.6, 10.19, 9.72], "O49": [2.71, 2.98, 0.26], "O50": [10.01, 12.01, 4.87], "O57": [2.46, 9.25, 5.32], "O58": [9.1, 3.29, 6.78], "O59": [12.21, 7.39, 5.04], "O62": [5.96, 5.53, 6.96], "O64": [4.53, 2.43, 4.08], "O66": [5.2, 7.39, 8.99], "O67": [5.23, 9.56, 1.59], "O69": [6.52, 5.75, -0.14], "O71": [7.26, 4.97, 2.28], "O72": [2.79, 6.53, 2.96], "O73": [10.33, 10.53, 0.94], "O74": [4.19, 5.05, 4.15], "O75": [0.71, 10.84, 4.14], "O79": [9.15, 6.48, 6.23], "O80": [6.32, 10.44, 4.32], "O81": [6.81, 6.54, 4.3], "O84": [10.5, 7.75, 2.65], "O85": [10.32, 9.67, 5.38], "O86": [8.31, 8.78, 4.29], "O90": [2.93, 6.71, 5.68], "Si91": [9.39, 8.55, 8.99], "Si97": [11.27, 11.03, 5.26], "Si99": [4.05, 3.71, 3.23], "Si100": [2.17, 10.19, 3.91], "Si101": [0.62, 3.09, 6.11], "Si105": [1.71, 3.74, 1.33], "Si106": [7.78, 5.32, 3.76], "Si107": [1.82, 7.85, 5.95], "Ti108": [1.67, 5.65, 4.27]}}, {"charge": "0", "unpaired_electrons": 0, "lowest_of_the_charges_tried_at_fermi_levels": "above 0.57 eV and below 4.16 eV", "formation_energy_in_r2scan_ev": -0.9, "bonds_of_the_added_Ti": "O at 1.77, O at 1.80, O at 1.83, O at 2.12, O at 2.31, O at 2.42 Å", "unpaired_electrons_tried_in_either_method": [0], "starts": {"HSE06": 1, "r²SCAN": 15}, "largest_force_ev_per_angstrom": 0.031, "relaxed_positions_of_atoms_that_moved_over_0.15_angstrom": {"Hf4": [5.57, 0.72, 4.01], "Hf5": [9.36, 8.86, 1.3], "Hf6": [10.06, 3.23, 1.3], "Hf7": [3.64, 8.08, 2.04], "Hf8": [5.01, 6.5, 5.35], "Hf10": [6.22, 8.84, 8.26], "Hf12": [6.35, 10.89, 0.57], "Hf16": [9.97, 7.72, 4.88], "Hf17": [8.04, 5.02, 6.8], "Hf18": [9.24, 2.33, 4.88], "O19": [7.65, 10.51, 6.96], "O21": [11.64, 3.62, 7.48], "O23": [1.83, 2.08, 6.38], "O24": [1.35, 4.46, 5.43], "O26": [3.63, 11.09, 4.06], "O28": [9.46, 8.21, 10.57], "O31": [0.33, 11.01, 6.74], "O33": [9.97, 5.31, 1.2], "O35": [3.28, 0.62, 8.03], "O36": [2.26, 9.43, 2.56], "O38": [0.64, 9.54, 9.4], "O40": [1.51, 8.13, 7.42], "O43": [5.58, 8.25, 6.36], "O45": [7.7, 4.23, 4.93], "O46": [8.04, 7.99, 8.35], "O47": [6.61, 10.17, 9.75], "O50": [10.02, 12.04, 4.86], "O53": [6.03, 0.66, 8.13], "O57": [2.48, 9.28, 5.29], "O58": [9.1, 3.31, 6.79], "O59": [12.21, 7.45, 4.99], "O62": [6.0, 5.53, 7.0], "O64": [4.43, 2.3, 4.04], "O66": [5.22, 7.37, 9.02], "O67": [5.23, 9.53, 1.63], "O72": [2.63, 6.68, 3.05], "O73": [10.33, 10.52, 0.94], "O74": [4.49, 4.9, 4.26], "O75": [0.77, 10.93, 4.16], "O77": [9.35, 3.19, 3.14], "O78": [0.11, 5.41, 3.18], "O79": [9.18, 6.5, 6.21], "O80": [6.33, 10.4, 4.34], "O81": [6.82, 6.6, 4.31], "O84": [10.49, 7.74, 2.61], "O85": [10.36, 9.69, 5.35], "O86": [8.35, 8.81, 4.26], "O90": [2.97, 6.74, 5.71], "Si91": [9.4, 8.55, 8.99], "Si97": [11.3, 11.06, 5.26], "Si99": [4.12, 3.68, 3.27], "Si100": [2.23, 10.29, 3.89], "Si101": [0.64, 3.18, 6.1], "Si105": [1.76, 3.78, 1.36], "Si106": [7.74, 5.36, 3.78], "Si107": [1.84, 7.87, 5.9], "Ti108": [1.61, 5.73, 4.13]}}, {"charge": "−1", "unpaired_electrons": 1, "carriers": "on or beside the defect", "lowest_of_the_charges_tried_at_fermi_levels": "above 4.16 eV and below 5.65 eV", "formation_energy_in_r2scan_ev": 2.76, "correction_included_in_hse06_ev": 0.01, "bonds_of_the_added_Ti": "O at 1.85, O at 1.87, O at 1.93, O at 2.25, O at 2.34, O at 2.53 Å", "atoms_with_most_spin": [{"atom": "Ti108", "spin": 0.9}], "unpaired_electrons_tried_in_either_method": [1], "starts": {"HSE06": 2, "r²SCAN": 16}, "largest_force_ev_per_angstrom": 0.042, "relaxed_positions_of_atoms_that_moved_over_0.15_angstrom": {"Hf4": [5.57, 0.71, 4.0], "Hf5": [9.37, 8.87, 1.32], "Hf6": [10.16, 3.26, 1.34], "Hf7": [3.61, 8.08, 2.03], "Hf8": [5.02, 6.53, 5.34], "Hf10": [6.25, 8.85, 8.24], "Hf12": [6.35, 10.89, 0.57], "Hf16": [10.02, 7.71, 4.85], "Hf17": [8.06, 5.04, 6.8], "Hf18": [9.23, 2.32, 4.9], "O19": [7.64, 10.49, 6.97], "O23": [1.83, 2.13, 6.41], "O24": [1.19, 4.52, 5.5], "O26": [3.63, 11.11, 4.06], "O28": [9.48, 8.23, 10.59], "O29": [9.7, 1.35, 1.25], "O31": [0.33, 11.02, 6.73], "O33": [9.83, 5.3, 1.15], "O35": [3.29, 0.63, 8.02], "O36": [2.27, 9.5, 2.51], "O38": [0.65, 9.53, 9.38], "O40": [1.48, 8.15, 7.38], "O43": [5.64, 8.28, 6.34], "O45": [7.71, 4.25, 4.93], "O46": [8.05, 7.97, 8.37], "O47": [6.63, 10.18, 9.73], "O50": [10.01, 12.02, 4.85], "O54": [11.14, 2.55, 5.23], "O56": [1.65, 5.23, 0.64], "O57": [2.48, 9.27, 5.25], "O58": [9.08, 3.3, 6.81], "O59": [12.17, 7.49, 4.99], "O62": [6.03, 5.55, 7.0], "O64": [4.44, 2.3, 4.04], "O66": [5.23, 7.39, 9.0], "O67": [5.25, 9.56, 1.63], "O69": [6.52, 5.74, -0.12], "O72": [2.64, 6.76, 3.02], "O73": [10.33, 10.55, 0.97], "O74": [4.57, 4.9, 4.26], "O75": [0.76, 10.93, 4.16], "O77": [9.41, 3.17, 3.17], "O78": [0.05, 5.22, 2.98], "O79": [9.21, 6.51, 6.19], "O80": [6.33, 10.4, 4.34], "O81": [6.84, 6.64, 4.31], "O84": [10.52, 7.71, 2.57], "O85": [10.36, 9.69, 5.36], "O86": [8.39, 8.83, 4.2], "O90": [3.04, 6.78, 5.79], "Si91": [9.41, 8.54, 9.01], "Si97": [11.29, 11.06, 5.25], "Si99": [4.16, 3.69, 3.29], "Si100": [2.24, 10.29, 3.87], "Si106": [7.74, 5.39, 3.78], "Si107": [1.83, 7.84, 5.86], "Ti108": [1.59, 5.64, 4.07]}}, {"charge": "−2", "unpaired_electrons": 0, "carriers": "on or beside the defect", "lowest_of_the_charges_tried_at_fermi_levels": "above 5.65 eV", "formation_energy_in_r2scan_ev": 7.31, "correction_included_in_hse06_ev": 0.25, "bonds_of_the_added_Ti": "O at 1.84, O at 1.89, O at 1.92, O at 2.04 Å", "unpaired_electrons_tried_in_either_method": [0, 2], "starts": {"HSE06": 2, "r²SCAN": 30}, "largest_force_ev_per_angstrom": 0.054, "relaxed_positions_of_atoms_that_moved_over_0.15_angstrom": {"Hf4": [5.59, 0.7, 3.96], "Hf5": [9.32, 8.9, 1.33], "Hf6": [10.31, 3.32, 1.39], "Hf7": [3.52, 7.97, 2.19], "Hf8": [5.03, 6.52, 5.37], "Hf10": [6.31, 8.87, 8.21], "Hf12": [6.28, 10.89, 0.55], "Hf16": [10.16, 7.59, 4.83], "Hf17": [8.09, 5.01, 6.78], "Hf18": [9.23, 2.29, 4.88], "O19": [7.67, 10.49, 6.93], "O25": [10.78, 7.95, 8.29], "O26": [3.69, 11.15, 4.04], "O28": [9.48, 8.27, 10.58], "O29": [9.67, 1.45, 1.21], "O30": [9.23, 6.0, 3.62], "O33": [9.75, 5.28, 1.12], "O36": [2.28, 9.5, 2.6], "O38": [0.62, 9.59, 9.52], "O39": [7.37, 3.02, 0.14], "O40": [1.64, 8.28, 7.59], "O41": [2.6, 3.71, 2.8], "O43": [5.74, 8.32, 6.31], "O44": [0.58, 2.8, 1.25], "O45": [7.7, 4.25, 4.9], "O46": [8.1, 7.97, 8.35], "O49": [3.05, 2.97, 0.29], "O52": [4.98, 3.54, 9.72], "O54": [11.15, 2.52, 5.25], "O56": [1.72, 5.11, 0.62], "O57": [2.56, 9.37, 5.35], "O58": [9.07, 3.26, 6.78], "O59": [12.28, 7.64, 5.24], "O62": [6.05, 5.55, 6.98], "O64": [4.54, 2.33, 4.13], "O66": [5.27, 7.41, 8.95], "O67": [5.2, 9.53, 1.61], "O72": [2.33, 6.77, 3.14], "O73": [10.26, 10.61, 1.02], "O74": [4.52, 4.94, 4.27], "O75": [0.83, 11.0, 4.21], "O77": [9.48, 3.15, 3.18], "O78": [-0.02, 4.96, 2.76], "O79": [9.3, 6.42, 6.2], "O80": [6.35, 10.38, 4.31], "O81": [6.83, 6.66, 4.31], "O84": [10.54, 7.68, 2.38], "O85": [10.38, 9.67, 5.27], "O86": [8.44, 8.83, 4.05], "O89": [4.89, 0.15, 5.86], "O90": [3.17, 6.92, 6.0], "Si91": [9.44, 8.56, 9.01], "Si94": [0.64, 8.14, 8.83], "Si95": [10.37, 6.03, 2.4], "Si97": [11.31, 11.03, 5.25], "Si99": [4.18, 3.69, 3.33], "Si100": [2.29, 10.35, 3.93], "Si105": [1.92, 3.66, 1.33], "Si106": [7.71, 5.41, 3.76], "Si107": [1.97, 7.97, 6.06], "Ti108": [0.97, 5.9, 4.11]}}]}